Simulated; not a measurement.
{"formula": "WP2", "space_group": "C2/m", "property": "phonon-limited electrical resistivity", "method": {"name": "Harmonic phonons and their coupling to the electrons by linear response in r²SCAN, without spin–orbit coupling, and then the Boltzmann equation, whose result our own script scales to the converged plasma energy", "program": "dft", "known_error": "In our tests it gave 0.35 to 1.6 times the measured resistivities of 37 compounds, and typically 0.85 times."}, "notes": ["The mesh of phonons stands for a supercell 13 Å wide. The electrons' smearing of 0.4 eV, with which the phonons were calculated, can hide a weak charge-density wave. For the sums over the Fermi surface, the phonons and their coupling were interpolated onto a much denser mesh.", "The resistivity that is given without an axis is the inverse of the conductivity's mean over directions, the mean free path is a mean too, and the plasma energy a root mean square.", "The wire is a square one along the best of three directions at right angles, whose walls scatter every electron diffusely. Wires in other directions may differ: in our two tests on cubic metals, they gave up to 7% more in NiAl, and about twice as much in ReO₃.", "Spin–orbit coupling is left out, which may matter with W.", "In our tests on 20 superconductors, λ in r²SCAN was typically 1.5 times the value inferred from experiment.", "The remaining notes are on the crystal's structure and ground state.", "A real form can lie above another if it is made at high pressure or temperature. DFT can also misrank two forms, as r²SCAN puts rutile above anatase, and hcp Co above bcc."], "caution": "Some of these results are doubtful; see the notes after them.", "values": {"resistivity_300K_microohm_cm": 49, "principal_resistivity_300K_microohm_cm": [25, 86, 98], "directions_of_principal_resistivity": ["at 16° to c", "at 13° to a", "along b"], "resistivity_rise_300K_percent_per_K": 0.4, "resistivity_77K_microohm_cm": 5.2, "resistivity_of_8nm_wire_along_best_of_three_axes_300K_microohm_cm": 40, "current_weighted_mean_free_path_300K_nm": 5.7, "drude_lifetime_300K_fs": 12, "electronic_thermal_conductivity_by_wiedemann_franz_300K_W_per_m_K": 15, "plasma_energy_eV": 2.9, "principal_plasma_energy_eV": [2.1, 2.1, 4.0], "directions_of_principal_plasma_energy": ["at 11° to a", "along b", "at 18° to c"], "root_mean_square_fermi_speed_1e6_m_per_s": 0.45, "states_of_both_spins_at_fermi_level_per_eV_per_atom": 0.24, "electron_phonon_coupling_lambda": 0.37, "transport_electron_phonon_coupling": 0.38, "phonon_energy_below_which_half_of_the_transport_coupling_lies_meV": 25, "phonon_energy_below_which_half_of_the_resistivity_at_77K_lies_meV": 18}, "structure": {"cell": {"a": 8.483, "b": 3.19, "c": 7.476, "beta": 119.28}, "sites": [["W", "4i", 0.158, 0, 0.2067], ["P", "4i", 0.1385, 0, 0.5252], ["P", "4i", 0.4, 0, 0.0991]], "relaxed_in": "r²SCAN", "starting_structure": "a measured one from the Crystallography Open Database"}, "ground_state": {"method": "r²SCAN", "program": "dft", "energy_above_hull_meV_per_atom": 36, "magnetic_order": "none"}, "notes_on_the_results": {"notes": ["The density of states is averaged over much less than 0.1 eV, and a mean over that range differs from it.", "In μΩ cm, the resistivity is 1207 times the transport coupling, λ_tr, over the square of the plasma energy in eV, times 0.90 for how fully 300 K excites the phonons, and times 1.00 for the rest: the current favours the states that scatter least, and the bands change within kT of the Fermi level. The rise with temperature and the value at 77 K are by Ziman's formula, which at 77 K lay 10 to 80% above the full Boltzmann equation in our tests.", "The mean free path isn't scaled to the converged plasma energy, and its convergence with the mesh for the Fermi surface wasn't checked. With an eighth of the points on the mesh for the Fermi surface, the resistivity comes out within 1%, and the wire's differs by under 1%. The full mesh's density of states is within 3% of the converged one. The phonons' own mesh wasn't refined. At q = (0, 0, 0.5), q = (0.5, 0.5, −0.5) and q = (1, 0, −0.5) in the reciprocal axes of the cell that is given, where a distortion would double the primitive cell, the phonons are merely interpolated, so an instability there could be missed.", "The remaining notes are on the crystal's structure and ground state.", "The crystal lies 36 meV per atom above another structure of this formula, one from our own calculations in space group P-6m2."]}, "run_times": {"this_property": ["r²SCAN single point, 2 runs (6 atoms): 5 s (108 k-points) and 18 s (1,080 k-points) on 4 vCPUs (Intel Xeon).", "r²SCAN relaxation (6 atoms, 480 k-points, 5 steps): 13 s on 16 vCPUs (Intel Xeon).", "r²SCAN DFPT electron–phonon coupling with its ground state, Boltzmann resistivity and Eliashberg equations (6 atoms, 648 k-points, 24-point q-mesh, 12,288-point fine k- and q-mesh): 15 min on 60 vCPUs (Intel Xeon).", "Together these used 15 vCPU-hours."]}}